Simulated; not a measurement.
{"formula": "Sc3As2", "space_group": "Pnma", "property": "plasma frequency and Fermi velocity", "method": {"name": "r²SCAN", "program": "The DFT code and BoltzTraP2 26.3.1", "known_error": "In our tests on 28 metals, its plasma frequencies missed the measured ones by 13% in the median and were mostly too high, most of all in the magnets Fe and FeSn, at 1.7 and 2.6 times the measured."}, "notes": ["BoltzTraP2 interpolated the bands from 616 irreducible k-points. The sums over the Fermi surface are at 300 K, without spin–orbit coupling. The plasma frequency is Drude's, unscreened. All electrons are taken to have one mean free path λ, which isn't calculated. Correlations that make electrons heavier are left out."], "caution": "The crystal's structure or ground state is in some doubt; see the notes after the results.", "structure": {"cell": {"a": 7.141, "b": 3.878, "c": 14.774}, "sites": [["Sc", "4c", 0.0038, 0.25, 0.1039], ["Sc", "4c", 0.1629, 0.25, 0.7245], ["Sc", "4c", 0.362, 0.25, 0.9309], ["As", "4c", 0.1225, 0.25, 0.2941], ["As", "4c", 0.2539, 0.25, 0.5436]], "relaxed_in": "r²SCAN", "starting_structure": "a calculated one from the Materials Project"}, "values": {"plasma_frequency_eV": 1.79, "rms_fermi_velocity_1e5_m_per_s": 2.07, "resistivity_times_mean_free_path_1e-16_ohm_m2": 33.5, "lowest_plasma_frequency_eV": 1.09, "highest_plasma_frequency_eV": 2.56, "resistivity_times_mean_free_path_along_best_axis_1e-16_ohm_m2": 17.1, "resistivity_times_mean_free_path_along_worst_axis_1e-16_ohm_m2": 74.1}, "ground_state": {"method": "r²SCAN", "program": "dft", "energy_above_hull_meV_per_atom": 0, "magnetic_order": "none"}, "notes_on_the_results": {"notes": ["The plasma frequency is 2.56 eV along b, 1.37 along c and 1.09 along a, with a root mean square of 1.79. On their own k-mesh, these sums have 0.59 states per eV and atom at the Fermi level.", "The resistivity times λ is 17.1 × 10⁻¹⁶ Ω m² along b, 57.7 along c and 74.1 along a, with a harmonic mean of 33.5.", "The remaining notes are on the crystal's structure and ground state.", "Learned potentials relaxed some other structures of this formula and put them higher, and DFT didn't calculate them, so one may still be lower."]}, "run_times": {"this_property": ["r²SCAN single point with band energies, 7 runs (20 atoms, 112 k-points): from 19 s (bands at 45 k-points) to 77 s (bands at 320 k-points) on 16 vCPUs, summing to 5.7 min.", "BoltzTraP2, band interpolation and Boltzmann transport, 4 runs (20 atoms, 12 bands): from 3 s (45 irreducible k-points) to 6 s (616 irreducible k-points) on 4 vCPUs (AMD EPYC), summing to 16 s.", "Together these used 91 vCPU-minutes."]}}